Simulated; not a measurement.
{"formula": "TiPt6Zn5", "space_group": "C2/m", "property": "Bader charges", "method": {"name": "r²SCAN, with Bader's analysis of the density", "program": "our DFT code", "known_error": "In our tests on over 100 crystals, our DFT code's and VASP's mean charges of an element differed by 0.01 e in the median, and by about 0.3 e at most, in perchlorates, where our DFT code's match a calculation with all the electrons."}, "notes": ["Sites are numbered by element in the order of the structure's list, and are given only where an element's atoms differ by 0.05 e or more.", "A Bader charge is not an oxidation state: in a salt it's usually smaller, and in an alloy it also counts how the atoms share the space.", "Our own script averages the atoms' charges, and gives any maximum of the density on a bond between two like atoms of a non-metal or metalloid to those atoms.", "Electrons between the atoms, as in an electride, count as an atom's unless the density has a maximum there.", "The values leave out spin–orbit coupling."], "values": {"mean_charges_e": {"Ti": 1.64, "Pt": -0.79, "Zn": 0.62}, "charges_of_unlike_sites_e": {"Pt1": -0.85, "Pt2": -0.76, "Zn1": 0.55, "Zn2": 0.61, "Zn3": 0.66}, "mean_basin_volumes_Å3": {"Ti": 8.8, "Pt": 18.6, "Zn": 10.4}}, "structure": {"cell": {"a": 13.408, "b": 5.683, "c": 4.558, "beta": 96.86}, "sites": [["Ti", "2a", 0, 0, 0], ["Pt", "4h", 0, 0.2524, 0.5], ["Pt", "8j", 0.1653, 0.2512, 0.1527], ["Zn", "2b", 0, 0.5, 0], ["Zn", "4i", 0.1657, 0, 0.6514], ["Zn", "4i", 0.3309, 0, 0.3446]], "relaxed_in": "r²SCAN", "starting_structure": "a calculated one from the Alexandria database"}, "ground_state": {"method": "r²SCAN", "program": "our DFT code", "energy_above_hull_meV_per_atom": 3, "magnetic_order": "none"}, "run_times": {"this_property": ["Our DFT code, r²SCAN single point with Bader charges (12 atoms, 540 k-points): 27 s on 16 vCPUs (AMD EPYC)."]}}